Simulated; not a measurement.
{"formula": "RbCoF3", "space_group": "Cmcm", "property": "effective masses", "method": {"name": "r²SCAN+U without spin–orbit coupling or phonons, as the bare bands' conductivity masses, averaged over each edge's carriers at 300 K", "program": "The DFT code and BoltzTraP2 26.3.1"}, "notes": ["A carrier's mass is the harmonic mean over directions.", "The distance to the next band is the least at one k-point, among the states within 0.1 eV of the edge.", "A density-of-states mass is that of one band with both spins which would hold as many carriers.", "The moments are held in their order, which a real crystal may have lost at 300 K. Another order, even of nearly the same energy, can halve or double a heavy mass.", "Values are capped at 50 mₑ. A heavier mass is only rough, and the interpolation's noise can make it far too light.", "These masses can depend strongly on the U, and with the same U two codes differed by a quarter in one of our tests. Real carriers in such a crystal may hop as small polarons, which are left out.", "Coordinates of k are in the reciprocal axes of the conventional cell.", "The remaining notes are on the crystal's structure and ground state.", "The crystal's structure is within 0.1 Å of space group P6_3/mmc.", "In our tests on five chlorides and bromides, the gap in r²SCAN with a U was up to 1.5 eV too narrow. We have tested no fluoride, whose gap may be several eV too narrow.", "r²SCAN+U can choose the wrong magnetic order, or give one to a crystal that really has none.", "With a U, an order of the d orbitals can distort a crystal far more than it really does."], "caution": "Some of these results are doubtful; see the notes after them.", "structure": {"cell": {"a": 5.903, "b": 10.235, "c": 14.494}, "sites": [["Rb", "4c", 0, 0.0007, 0.25], ["Rb", "8f", 0, 0.3323, 0.0937], ["Co", "4a", 0, 0, 0], ["Co", "8f", 0, 0.3339, 0.6549], ["F", "4c", 0, 0.5164, 0.25], ["F", "8f", 0, 0.1654, 0.5801], ["F", "8g", 0.2273, 0.7403, 0.25], ["F", "16h", 0.2492, 0.0843, 0.0788]], "relaxed_in": "r²SCAN+U (U = 2.3 eV on Co)", "starting_structure": "a calculated one from the Materials Project"}, "values": {"electron_mass_mₑ": "over 50", "electron_masses_by_direction_mₑ": {"along a": "over 50", "along b": "over 50", "along c": "over 50"}, "electron_density_of_states_mass_mₑ": 31, "effective_density_of_conduction_states_at_300_K_per_cm3": 4.3e+21, "conduction_bottom_at": "Γ", "distance_to_the_next_conduction_band_of_its_spin_eV": 0.0, "distance_to_the_conduction_bottom_of_the_other_spin_eV": 0.02, "hole_mass_mₑ": "over 50", "hole_masses_by_direction_mₑ": {"along c": 40, "along a": "over 50", "along b": "over 50"}, "hole_density_of_states_mass_mₑ": 15, "effective_density_of_valence_states_at_300_K_per_cm3": 1.5e+21, "valence_top_at": "zone-boundary point k = (0.5, 0.5, 0)", "distance_to_the_next_valence_band_of_its_spin_eV": 0.0, "distance_to_the_valence_top_of_the_other_spin_eV": 0.11}, "ground_state": {"method": "r²SCAN+U", "program": "dft", "energy_above_hull_meV_per_atom": 9, "magnetic_order": "ferrimagnetic"}, "notes_on_the_results": {"notes": ["Electrons, whose edge lies at Γ: 180 mₑ along a, 260 along b and 470 along c, with a harmonic mean of 260. Their density-of-states mass, that of one band with both spins which would hold as many carriers as all their valleys do, is 30.6 mₑ. At the edge's own wavevector, the next band of its spin lies 0.01 eV higher. Among the states within 0.1 eV of the edge, that vertical distance falls to zero. The other spin's edge lies about 0.02 eV higher.", "Holes, whose edge lies at the zone-boundary point k = (0.5, 0.5, 0): 40.1 mₑ along c, 56 along a and 110 along b, with a harmonic mean of 58. Their density-of-states mass, that of one band with both spins which would hold as many carriers as all their valleys do, is 15.2 mₑ. At the edge's own wavevector, the next band of its spin lies 0.05 eV lower. Among the states within 0.1 eV of the edge, that vertical distance falls to zero. The other spin's edge lies about 0.11 eV lower.", "The interpolation failed our checks on a uniform k-mesh of 147 points, so these masses are from one of 320, with any finer points near the band edges.", "A check of the slopes at some points suggests that the interpolation makes the holes about 9% too light.", "The remaining notes are on the crystal's structure and ground state.", "The crystal's relaxation began in space group P6_3/mmc with 30 atoms in the primitive cell, and didn't keep that symmetry.", "The crystal lies 9 meV per atom above another structure of this formula, one built by analogy with a form of NaCoF₃, in space group Pm-3m."], "on_the_method": {"known_error": "We have no test on magnets or on bands as narrow as its electrons' and holes', whose masses depend strongly on the functional and the U, and whose real carriers often hop as small polarons."}}, "run_times": {"this_property": ["r²SCAN+U single point with band energies, 13 runs (30 atoms, 147 k-points, spin-polarised): from 31 s (bands at 1 k-point) to 2.7 min (bands at 160 k-points) on 16 vCPUs, summing to 19 min.", "BoltzTraP2, band interpolation and Boltzmann transport, 2 runs (30 atoms, 18 bands): 4 s (60 irreducible k-points) and 6 s (241 irreducible k-points) on 4 vCPUs (AMD EPYC).", "Together these used 5.0 vCPU-hours."]}}